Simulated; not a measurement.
{"formula": "In2Se3", "space_group": "P-3m1", "property": "barrier to an ion's migration", "of": {"ion": "Se", "charge": -2, "mechanism": "vacancy", "path": "the easiest"}, "method": {"name": "a search for hops in the learned potential PET-MAD, which gave no path to be calculated in r²SCAN+rVV10", "program": "UPET 0.3.1 and ASE 3.30", "known_error": "For doubly charged ions in crystals without moments we have compared only four barriers with measurements, which plain r²SCAN missed by 0.1 to 0.3 eV, three of them too low."}, "notes": ["Within one search, any second potential only recalculates the energies, with no atom moved, and its figures aren't given here.", "The remaining notes are on the crystal's structure and ground state.", "A real form can lie above another if it is made at high pressure or temperature. DFT can also misrank two forms, as r²SCAN puts rutile above anatase, and hcp Co above bcc."], "caution": "The crystal's structure or ground state is in some doubt; see the notes after the results.", "structure": {"cell": {"a": 3.955, "c": 9.548}, "sites": [["In", "2d", "1/3", "2/3", 0.1947], ["Se", "1a", 0, 0, 0], ["Se", "2d", "1/3", "2/3", 0.6661]], "relaxed_in": "r²SCAN+rVV10", "starting_structure": "a calculated one from the Materials Project"}, "values": {"barrier_eV": null}, "ground_state": {"method": "r²SCAN+rVV10", "program": "dft", "energy_above_hull_meV_per_atom": 20, "magnetic_order": "none"}, "notes_on_the_results": {"notes": ["No barrier is given, since the perfect crystal is unstable in the learned potential PET-MAD: relaxed from small random shifts, its atoms end up to 0.4 Å from their sites, and its energy falls by 11 meV per atom, which is too far for the search to follow hops between those sites. That rests on structures that the potential relaxed and DFT didn't.", "The remaining notes are on the crystal's structure and ground state.", "The crystal lies 20 meV per atom above another structure of this formula, one built by analogy with a form of In₂S₃, in space group I4_1/amd.", "In r²SCAN+rVV10, a gap as narrow as this crystal's is often half the real one, or less."]}, "run_times": {"this_property": ["The learned potential PET-MAD, relaxations and nudged elastic bands for a vacancy's hops, unfinished (44 atoms): 30 s on 16 vCPUs (AMD EPYC)."]}}